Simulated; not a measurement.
{"series": "Grain boundaries in Mo (bcc): the misorientation of the (113) twin, on other planes through [1-10]", "what_changes": "the plane's inclination to (113)", "about": "These values are gathered from the members' own records, and the series may have further members that aren't given here. A pair of members is compared in the methods that have both. The methods disagree on it if two put it in opposite orders, each by more than any stated margin, and it's otherwise too close to tell if one is within that margin. Signs are counted likewise. A percentage is null where the mean size is within the margin. Agreement between methods doesn't show that they're right.", "quantities": [{"quantity": "the boundary's energy, in J/m²", "methods_and_checks": ["DFT at 0 K in the DFT code, on the lowest form that a search with potentials found, but for any that was set aside. r²SCAN relaxed it, and PBEsol and RPBE are single points, scaled to their own bulk volumes. The parted faces keep the boundary's repeat, with no larger reconstruction, and may keep part of the boundary. This sort missed its lab check, of clean boundaries in metals. The median of three of our higher-energy boundaries stood for a polycrystal. The energies were measured hot, and ours are at 0 K. Works of separation are unchecked."], "members": [{"member": "0.0°, Σ11 (113)[1-10] symmetric tilt boundary", "r²SCAN": 2.032, "PBEsol": 1.975, "RPBE": 1.803}, {"member": "19.5°, Σ11 (7 7 10)/(1 1 14)[1-10] asymmetric tilt boundary", "r²SCAN": 2.154, "PBEsol": 2.101, "RPBE": 1.923}, {"member": "35.3°, Σ11 (554)/(-1-18)[1-10] asymmetric tilt boundary", "r²SCAN": 2.152, "PBEsol": 2.106, "RPBE": 1.925}, {"member": "54.7°, Σ11 (441)/(-2-25)[1-10] asymmetric tilt boundary", "r²SCAN": 2.193, "PBEsol": 2.133, "RPBE": 1.953}, {"member": "64.8°, Σ11 (110)/(-7 -7 12)[1-10] asymmetric tilt boundary", "r²SCAN": 2.132, "PBEsol": 2.077, "RPBE": 1.903}, {"member": "90.0°, Σ11 (332)[1-10] symmetric tilt boundary", "r²SCAN": 1.934, "PBEsol": 1.866, "RPBE": 1.713}], "agreement": {"margin": 0.02, "all methods": {"on_each_member's_sign": {"agree": 6, "disagree": 0}, "on_each_pair's_order": {"agree": 12, "disagree": 0, "too_close_to_tell": 3}}, "PBEsol against r²SCAN": {"on_each_member's_sign": {"agree": 6, "disagree": 0}, "on_each_pair's_order": {"agree": 13, "disagree": 0, "too_close_to_tell": 2}, "mean_difference": -0.0565, "mean_absolute_difference_as_percent_of_the_mean_size": 2.7, "mean_absolute_difference_in_changes_between_members_as_percent_of_their_mean_size": 7.9}, "RPBE against r²SCAN": {"on_each_member's_sign": {"agree": 6, "disagree": 0}, "on_each_pair's_order": {"agree": 12, "disagree": 0, "too_close_to_tell": 3}, "mean_difference": -0.23, "mean_absolute_difference_as_percent_of_the_mean_size": 10.9, "mean_absolute_difference_in_changes_between_members_as_percent_of_their_mean_size": 6.4}}}, {"quantity": "the work of separation, in J/m²", "methods_and_checks": ["DFT at 0 K in the DFT code, on the lowest form that a search with potentials found, but for any that was set aside. r²SCAN relaxed it, and PBEsol and RPBE are single points, scaled to their own bulk volumes. The parted faces keep the boundary's repeat, with no larger reconstruction, and may keep part of the boundary. This sort missed its lab check, of clean boundaries in metals. The median of three of our higher-energy boundaries stood for a polycrystal. The energies were measured hot, and ours are at 0 K. Works of separation are unchecked."], "members": [{"member": "0.0°, Σ11 (113)[1-10] symmetric tilt boundary", "r²SCAN": 4.6, "PBEsol": 4.9, "RPBE": 3.97}, {"member": "19.5°, Σ11 (7 7 10)/(1 1 14)[1-10] asymmetric tilt boundary", "r²SCAN": 4.53, "PBEsol": 4.84, "RPBE": 3.9}, {"member": "35.3°, Σ11 (554)/(-1-18)[1-10] asymmetric tilt boundary", "r²SCAN": 4.54, "PBEsol": 4.84, "RPBE": 3.9}, {"member": "54.7°, Σ11 (441)/(-2-25)[1-10] asymmetric tilt boundary", "r²SCAN": 4.3, "PBEsol": 4.59, "RPBE": 3.7}, {"member": "64.8°, Σ11 (110)/(-7 -7 12)[1-10] asymmetric tilt boundary", "r²SCAN": 4.12, "PBEsol": 4.4, "RPBE": 3.55}, {"member": "90.0°, Σ11 (332)[1-10] symmetric tilt boundary", "r²SCAN": 4.58, "PBEsol": 4.91, "RPBE": 3.97}], "agreement": {"margin": 0.04, "all methods": {"on_each_member's_sign": {"agree": 6, "disagree": 0}, "on_each_pair's_order": {"agree": 12, "disagree": 0, "too_close_to_tell": 3}}, "PBEsol against r²SCAN": {"on_each_member's_sign": {"agree": 6, "disagree": 0}, "on_each_pair's_order": {"agree": 12, "disagree": 0, "too_close_to_tell": 3}, "mean_difference": 0.302, "mean_absolute_difference_as_percent_of_the_mean_size": 6.8, "mean_absolute_difference_in_changes_between_members_as_percent_of_their_mean_size": 9.5}, "RPBE against r²SCAN": {"on_each_member's_sign": {"agree": 6, "disagree": 0}, "on_each_pair's_order": {"agree": 12, "disagree": 0, "too_close_to_tell": 3}, "mean_difference": -0.613, "mean_absolute_difference_as_percent_of_the_mean_size": 13.8, "mean_absolute_difference_in_changes_between_members_as_percent_of_their_mean_size": 14.2}}}, {"quantity": "the excess volume, in Å³/Å²", "methods_and_checks": ["DFT at 0 K in the DFT code, on the lowest form that a search with potentials found, but for any that was set aside. r²SCAN relaxed it, and PBEsol and RPBE are single points, scaled to their own bulk volumes. The parted faces keep the boundary's repeat, with no larger reconstruction, and may keep part of the boundary. This sort missed its lab check, of clean boundaries in metals. The median of three of our higher-energy boundaries stood for a polycrystal. The energies were measured hot, and ours are at 0 K. Works of separation are unchecked."], "members": [{"member": "0.0°, Σ11 (113)[1-10] symmetric tilt boundary", "r²SCAN": 0.28}, {"member": "19.5°, Σ11 (7 7 10)/(1 1 14)[1-10] asymmetric tilt boundary", "r²SCAN": 0.26}, {"member": "35.3°, Σ11 (554)/(-1-18)[1-10] asymmetric tilt boundary", "r²SCAN": 0.28}, {"member": "54.7°, Σ11 (441)/(-2-25)[1-10] asymmetric tilt boundary", "r²SCAN": 0.26}, {"member": "64.8°, Σ11 (110)/(-7 -7 12)[1-10] asymmetric tilt boundary", "r²SCAN": 0.25}, {"member": "90.0°, Σ11 (332)[1-10] symmetric tilt boundary", "r²SCAN": 0.22}]}]}